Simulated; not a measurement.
{"step": "HCN* → CH* + N*", "face": "tetragonal MoSi₂(112)", "about": "Part of a network of reactions for the thermal atomic layer deposition of MoSi2 on itself. The slab was cut from the crystal at rev-vdW-DF2's lattice (a = 3.215, c = 7.867 Å), and is 8.3 Å thick, with its lowest 57% of atoms held and Si outermost. In rev-vdW-DF2 it had the lowest surface energy of 19 endings of 9 low-index faces that aren't polar, each in its smallest cell, at chemical potentials midway between those of the film's equilibria with its two neighbouring solids. In rev-vdW-DF2's tests of this slab with Cl, CO and an adatom, a finer k-mesh than the energies' moved an energy of adsorption by up to 0.02 eV (1.8%), a wider cell (where the site was the same) by 0.03 eV (2.3%), and more held layers by 0.09 eV (7.4%), where the percentages are of those energies' mean size. Its outer atoms shift off their symmetric places, in patterns that lie within 0.02 eV a cell of one another. The film is taken to be this form of the crystal, though it may grow in another, or be amorphous.", "method": "Plane-wave PAW DFT in our DFT code. rev-vdW-DF2 made the structures and vibrations, from starts that learned potentials proposed, and r²SCAN+rVV10, optB88-vdW and RPBE are single points on those structures. optB88-vdW is close kin to rev-vdW-DF2, so their agreement shows little, and RPBE has no dispersion, so it binds large fragments too weakly. A star marks what is adsorbed. Each fragment is alone in its cell on a clean face, where a film that grows is crowded and rough. Energies are electronic, with no zero-point energy unless they say so. The slab is Mo24Si60, with its lowest 48 atoms held, in a cell of 1.24 nm² by 22.5 Å, with a dipole correction. Its k-mesh is 2×2 shifted for structures and 3×3 for energies, which are extrapolated from a Gaussian smearing of 0.2 eV. Each energy had a search for lower electronic states. rev-vdW-DF2's also tested for a magnet, and the other methods have spin only where it found one. Wavenumbers are with the slab held still, so by the reduced mass the stretch of a bond to one of its atoms is too low, by up to about half where that atom is much the lighter. Reactants and products are each at their lowest found, and apart, from runs that aren't among those timed here. Free molecules and solids were relaxed in rev-vdW-DF2 too, in cells and meshes of their own, and each method has one cutoff for them and the slab. Atoms count as bonded within 1.22 times the sum of their covalent radii plus 0.1 Å, and hollows of different stacking aren't told apart.", "search": "The learned potential PET-MAD began 18 scans and 40 guesses with the bonds half made, and refined the lowest, which it also tried at 24 other places. Another learned potential climbed from 32 copies of the lowest tops. DFT tried 2 of the lowest paths, and a lower one may exist. Moves between sites and conformers are taken to be faster than the step. One calculator jumped between all these structures, which is the likely cause of any warning on its trajectory's energy.", "known_errors": ["Against 15 barriers of small molecules on Ru, Rh, Ir and NiAl, derived from measurements (three are those of functionals that match molecular beams, one of them RPBE), the mean absolute error was 0.41 eV (46% of the mean size) in rev-vdW-DF2, 0.50 (55%) in r²SCAN+rVV10, 0.35 (39%) in optB88-vdW and 0.16 (18%) in RPBE. On average rev-vdW-DF2 put the 7 from the gas 0.56 eV (77%) too low, the 5 splittings on the surface 0.29 eV (31%) too low and the 3 recombinations 0.28 eV (22%) too high. In rev-vdW-DF2, 29 differences between them of over 0.2 eV (0.87 on average) were 58% off, and 86% had the right sign. So rev-vdW-DF2 missed our pass mark (0.2 eV and 25%, with differences under 50% off and 85% right in sign). RPBE met it. Trends between faces are barely tested. No measured case had a halogen, a precursor or a large ligand, or was on Mo or a silicide.", "A random 162 steps were searched again on PET-MAD alone, about three times as hard and from another seed. In rev-vdW-DF2 its top was over 0.1 eV lower (about 14% of a typical barrier) in 24, and that much higher in 11. Only 10 of the lower ones were converged saddles that lead to the products, and those were at most 0.5 eV lower.", "As a test of the program alone, VASP made r²SCAN+rVV10 single points on the same structures for 1099 steps of smaller fragments without spin. Its barriers differed from our DFT code's by a mean 0.004 eV (0.6% of their mean size), and by at most 0.03."], "outcome": "The top is a saddle that was converged on DFT's forces, with a negative curvature along its mode. DFT relaxations from its two sides gave the structures before and after it. Those could stop at 0.05 eV/Å, so either may be a shelf and no true minimum.", "top_above_the_reactants_eV": {"rev-vdW-DF2": 1.06, "r²SCAN+rVV10": 1.12, "optB88-vdW": 1.02, "RPBE": 1.06, "range": "0.10 eV, 9% of their mean size (0.10 eV without RPBE)"}, "top_above_the_free_molecule_eV": {"rev-vdW-DF2": -0.6, "r²SCAN+rVV10": -0.7, "optB88-vdW": -0.58, "RPBE": 0.17, "range": "0.87 eV, 170% of their mean size (0.12 eV without RPBE)", "signs": "differ, but only by RPBE's"}, "reaction_energy_eV": {"rev-vdW-DF2": -0.86, "r²SCAN+rVV10": -0.95, "optB88-vdW": -0.93, "RPBE": -0.85, "range": "0.10 eV, 11% of their mean size (0.09 eV without RPBE)", "signs": "agree"}, "rates": {"about": "By transition-state theory, at kT/h over the highest in free energy of the top and the two sides, with no tunnelling, diffusion or count of equivalent paths. Where two fragments meet, a constant is per site, and is to be multiplied by both coverages. The adsorbate's atoms vibrate harmonically on a rigid slab, with imaginary modes and those under 50 cm⁻¹ raised to that, which understates the entropy of what is loosely bound.", "°C": [200, 300, 400], "forward": {"rev-vdW-DF2_zero_point_change_to_the_top_eV": -0.07, "rev-vdW-DF2_prefactor_over_the_top_at_300_°C_per_s": "1.1e+13", "log10_rate_constant_per_s": {"rev-vdW-DF2": [2.5, 4.4, 5.7], "r²SCAN+rVV10": [1.9, 3.9, 5.3], "optB88-vdW": [2.9, 4.7, 6.0], "RPBE": [2.5, 4.4, 5.7], "range": [1.0, 0.8, 0.7], "range_without_RPBE": [1.0, 0.8, 0.7]}}, "backward": {"rev-vdW-DF2_zero_point_change_to_the_top_eV": -0.04, "rev-vdW-DF2_prefactor_over_the_top_at_300_°C_per_s": "9.5e+12", "log10_rate_constant_per_s": {"rev-vdW-DF2": [-7.1, -3.5, -1.0], "r²SCAN+rVV10": [-8.7, -4.9, -2.2], "optB88-vdW": [-7.4, -3.8, -1.3], "RPBE": [-7.0, -3.4, -1.0], "range": [1.7, 1.5, 1.2], "range_without_RPBE": [1.6, 1.4, 1.2]}}, "from_the_gas": {"about": "Of an ideal gas that is trapped at every collision, and then either leaves or takes this step, on 15 sites a nm².", "collisions_per_site_and_s_at_10_Pa": [16000.0, 14000.0, 13000.0], "log10_chance_per_collision": {"rev-vdW-DF2": [0.0, 0.0, -0.2], "r²SCAN+rVV10": [0.0, 0.0, 0.0], "optB88-vdW": [0.0, -0.1, -0.2], "RPBE": [-6.1, -5.8, -5.5], "range": [6.1, 5.8, 5.5], "range_without_RPBE": [0.0, 0.1, 0.2]}}}, "in_rev-vdW-DF2": {"apart": {"HCN*": "C to 1 Mo and 1 Si; N to 1 Mo and 2 Si", "CH*": "C to 1 Mo and 2 Si", "N*": "N to 1 Mo and 2 Si"}, "along_the_path": {"before": {"eV_against_the_top_on_the_structures_mesh": -1.04, "parting_C1–N3_Å": 1.43, "bonded": "C to 1 Mo and 1 Si; N to 1 Mo and 2 Si"}, "top": {"eV_against_the_top_on_the_structures_mesh": 0.0, "parting_C1–N3_Å": 2.15, "bonded": "C to 1 Mo and 1 Si; N to 1 Mo and 2 Si"}, "after": {"eV_against_the_top_on_the_structures_mesh": -0.76, "parting_C1–N3_Å": 3.56, "bonded": "C to 1 Mo and 3 Si; N to 1 Mo and 2 Si"}}, "at_the_top": {"bonds_to_the_slab_Å": {"C1–Si(s)": [1.79], "C1–Mo(s)": [2.12], "N3–Si(s)": [1.76, 1.79], "N3–Mo(s)": [2.27]}, "own_bonds_Å": {"C1–H2": 1.09}, "bader_charge_e": -2.74, "bader_charges_e": {"C1": -1.05, "H2": 0.09, "N3": -1.79}, "work_function_eV": {"clean": 4.58, "with_it": 4.52}, "d_band_centre_of_the_bonded_atoms_when_clean_eV": -0.28, "largest_move_of_a_slab_atom_Å": 0.65, "wavenumbers_cm-1": "278i 313 407 461 617 651 687 840 3115", "structure_Å": "C1 0.00 0.00 0.82; H2 0.55 -0.04 1.76; N3 0.47 2.08 0.57; Mo(s) 0.49 0.61 -1.16; Si(s) -1.50 -0.65 0.07; Si(s) -0.48 3.21 -0.39; Si(s) 2.20 2.17 0.11"}}, "notes": ["No barrier was sought between the gas and its adsorbed state."], "doubts": ["Some of these results are doubtful; see the notes after them."], "notes_on_the_results": {"doubts": ["HCN* moves distant atoms of the slab by up to 0.58 Å, so its energy may include a change of the face itself.", "CH* moves distant atoms of the slab by up to 0.46 Å, so its energy may include a change of the face itself.", "N* moves distant atoms of the slab by up to 0.46 Å, so its energy may include a change of the face itself.", "The top moves distant atoms of the slab by up to 0.53 Å, so its energy may include a change of the face itself."]}, "run_times": ["a search for a fragment's poses with the learned potential PET-MAD (87 atoms): 210 s on 16 vCPUs (AMD EPYC).", "a search for a step's saddles with the learned potential PET-MAD (87 atoms): 607 s on 16 vCPUs (AMD EPYC).", "rev-vdW-DF2 search for a saddle and its ends in our DFT code, with the learned potential PET-MAD choosing the steps (87 atoms): 715 s on 16 vCPUs (AMD EPYC).", "rev-vdW-DF2 relaxation of a slab in our DFT code (84 atoms): 23 s on 16 vCPUs (AMD EPYC).", "rev-vdW-DF2 single point on a slab in our DFT code, with a search for lower electronic states, 3 runs (84 to 87 atoms): 14 to 265 s each on 16 vCPUs (AMD EPYC).", "r²SCAN+rVV10 single point on a slab in our DFT code, with a search for lower electronic states, 2 runs (84 to 87 atoms): 67 to 151 s each on 16 vCPUs (AMD EPYC).", "optB88-vdW single point on a slab in our DFT code, with a search for lower electronic states, 2 runs (84 to 87 atoms): 36 to 51 s each on 16 vCPUs (AMD EPYC).", "RPBE single point on a slab in our DFT code, with a search for lower electronic states, 2 runs (84 to 87 atoms): 15 to 43 s each on 16 vCPUs (AMD EPYC).", "searches for saddles and their ends with a learned potential, and not DFT (87 atoms): 19 s on one shared H100.", "rev-vdW-DF2 force constants of an adsorbate by finite differences in our DFT code (87 atoms): 222 s on 16 vCPUs (AMD EPYC)."]}